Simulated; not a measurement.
{"formula": "Lu2W3O12", "space_group": "Pbcn", "property": "refractive index and optical absorption", "method": {"name": "r²SCAN by independent particles, moved to HSE06's gap, without excitons, local fields, phonons or spin–orbit coupling", "program": "dft", "known_error": "In our tests on 54 crystals with direct gaps over 1.2 eV, it missed the refractive index measured below the gap by 3% on average, while Abbe numbers were about a quarter too high, and absorption near the edge was often only half the measured."}, "notes": ["If p, d or f levels of W form a band edge, spin–orbit coupling mixes them, which can brighten a weak or forbidden transition, though not one that parity forbids.", "r²SCAN puts lutetium's filled 4f level too high, so it may form the valence top here or mix into it, where a real crystal's doesn't.", "The onsets share the error of HSE06's gap. In our tests on 35 oxides of early transition metals to which it gave over 4 eV, HSE06's gap was always wider than the measured one, mostly an edge of absorption, by 1.0 eV on average.", "Coordinates of k are in the reciprocal axes of the conventional cell.", "The remaining notes are on the crystal's structure and ground state.", "In a wide-gap oxide of Ti, V, Nb, Ta, Mo or W, the gap in r²SCAN is typically 0 to 15% below the measured edge of absorption, by our tests.", "With spin–orbit coupling a gap in r²SCAN is usually too narrow, so it needn't be nearer the real one than the gap without."], "caution": "The crystal's structure or ground state is in some doubt; see the notes after the results.", "structure": {"cell": {"a": 13.833, "b": 9.913, "c": 10.015}, "sites": [["Lu", "8d", 0.1181, 0.2493, 0.0328], ["W", "4c", 0, 0.9743, 0.25], ["W", "8d", 0.1435, 0.3927, 0.3839], ["O", "8d", 0.0312, 0.3206, 0.4302], ["O", "8d", 0.0616, 0.1285, 0.8672], ["O", "8d", 0.0851, 0.0783, 0.1664], ["O", "8d", 0.1396, 0.4305, 0.9112], ["O", "8d", 0.1645, 0.3607, 0.212], ["O", "8d", 0.237, 0.3201, 0.4818]], "relaxed_in": "r²SCAN", "starting_structure": "a calculated one from the Materials Project"}, "values": {"refractive_index_at_long_wavelengths": 1.72, "electronic_permittivity": 2.97, "refractive_index_at_589_nm": 1.75, "refractive_index_at_589_nm_by_polarisation": {"along a": 1.75, "along b": 1.76, "along c": 1.75}, "birefringence_at_long_wavelengths": 0.006, "birefringence_at_589_nm": 0.007, "abbe_number": 37, "onset_of_direct_absorption_at_1_per_μm_eV": 6.31, "onset_above_band_gap_eV": 0.08, "onset_of_direct_absorption_at_10_per_μm_eV": 6.47, "direct_absorption_at_589_nm_per_μm": 0, "efficiency_of_an_ideal_solar_cell_0.5_μm_thick_by_direct_absorption_percent": 0.0}, "ground_state": {"method": "r²SCAN", "program": "dft", "energy_above_hull_meV_per_atom": 0, "magnetic_order": "none"}, "notes_on_the_results": {"notes": ["Every transition is moved up by 1.16 eV, which makes the least direct gap 6.29 eV, as in HSE06. The band gap in HSE06 is 6.23 eV, and without phonons nothing is absorbed between the two.", "The transition across r²SCAN's least direct gap, at the zone-boundary point k = (0, 0.5, 0), is weak: its Kane energy 2|p|²/m is 0.25 eV, as a mean over polarisations (0.08 along a, 0.15 along b and 0.53 along c). Several states lie at each end, and the Kane energy is summed over those at one end. The first transition at that point whose mean Kane energy is 1 eV or more lies 0.24 eV higher.", "The polarisations' onsets lie close together: their spread, from where one reaches 1 per μm to where all do, is 0.07 eV.", "Up to 13 eV, the mean ε₂, smoothed by 0.1 eV, has peaks of 5.7 at 7.1 eV, 4.6 at 8.5 eV and 4.4 at 11.5 eV.", "The remaining notes are on the crystal's structure and ground state.", "The ground state's band edges weren't searched for again with spin–orbit coupling, so its gap with that may be too wide."]}, "run_times": {"this_property": ["HSE06 single point with band energies (68 atoms, 4 k-points, bands at 3 k-points): 1.9 min on 32 vCPUs (Intel Xeon).", "r²SCAN single point with independent-particle optics (68 atoms, 18 k-points, 689 bands, k·p interpolation between the k-points): 3.0 min on 16 vCPUs (AMD EPYC).", "r²SCAN single point with independent-particle optics (68 atoms, 18 k-points, 1 k-point for the optics, 253 empty bands): 1.9 min on 16 vCPUs (AMD EPYC).", "Together these used 2.3 vCPU-hours."]}}